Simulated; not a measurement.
{"material": "amorphous Al₀.₉Hf₀.₁O₁.₃₃N₀.₁₅ on GaN", "family": "amorphous insulators on GaN and silicon carbide", "design": {"channel": "GaN", "host": "Al", "guest": "Hf", "share": 0.1, "nitrogen": 0.1}, "what": "one periodic stack of amorphous Al₀.₉Hf₀.₁O₁.₃₃N₀.₁₅ and GaN(0001), with two interfaces", "formula": "Al46Ga120Hf5H18N128O76", "method": "Quenched from the melt with the learned potential PET-MAD, and partly relaxed in r²SCAN with the channel's inner planes held. The barriers use this stack's line-up, HSE06 edges for the channel, and dielectric-dependent PBE0 edges for the vibrating glass. The channel is two mirrored halves, whose backs are capped with hydrogen and face each other across a gap.", "check_against_measurements": {"summary": "Barriers for holes were compared with 18 photoemission values from three groups, mostly of simple oxides on GaN. A change of insulator within one group's values was 0.63 eV off, against 1.03 eV for predicting no change, but among the metal oxides alone it was hardly better than predicting no change. Barriers for electrons failed the same check (1.6 eV off, no better than no change), and oxynitrides, the interface's own dipole and the other properties are unchecked.", "properties": {"barrier for holes": {"bar": "missed, with an error in a change of 0.63 eV, where 0.5 was allowed and predicting no change gives 1.03", "least_change_taken_as_resolved": "0.65 eV"}}, "failed": {"barrier for electrons": "an error in a change of 1.63 eV, against a bar of 0.50 and 1.60 for predicting no change"}}, "known_limit": "Against 12 measured cases on GaN and SiC, ten of this method's conduction edges were within about 0.8 eV, as often high as low. MgO's was about 3 eV too low, and that of an oxide of Al and Ti 1.5 eV too high. So a change in the barrier for electrons between insulators was no better than predicting none.", "caveats": ["By our own rule, a cell is partly crystallised if its cations' strongest Bragg peak is over half a perfect crystal's. Glassy ones have 0.15 to 0.4 of it, and some lie between.", "The hybrid's gaps of these glasses can miss those of real films by about 2 eV either way. Silica's is 9.9 eV against a measured 8.9 (Afanas'ev and Stesmans, 2000), and MgO's barriers on GaN are 2.3 eV for holes and 0.1 for electrons, against a measured 1.2 and 2.8 (Supardan and colleagues, 2019)."], "against_photoemission": "This very pair wasn't compared. In the check's Al₂O₃ on GaN, the insulator's conduction edge over the channel's valence edge is 0.13 eV above the median of 3 series of measurements (whose values span 0.8 eV), and the barrier for holes is within 0.1 eV of the median of 2 series of measurements (whose values span 0.8 eV). Nitrogen moves the valence edge, and this design may miss by another amount.", "quench_ps": 13.8, "partly_crystallised": false, "strongest_bragg_peak_of_the_cations": 0.207, "barriers_ev": {"electrons": 1.801, "holes": 1.466}, "r2scan_gap_at_one_k_point_ev": 1.336, "largest_force_left_ev_angstrom": 0.06, "structure_from_learned_potential": {"lattice_angstrom": [[9.567, 5.524, 0.0], [-9.567, 5.524, 0.0], [0.0, 0.0, 45.398]], "sites_fractional": [["Ga", 0.9989, 0.4958, 0.6195], ["Ga", 0.1747, 0.8379, 0.6183], ["Ga", 0.9992, 0.9969, 0.6143], ["Ga", 0.1577, 0.3248, 0.6168], ["Ga", 0.3313, 0.6686, 0.6193], ["Ga", 0.3313, 0.1711, 0.6176], ["Ga", 0.4976, 0.5027, 0.6206], ["Ga", 0.6657, 0.8337, 0.616], ["Ga", 0.503, 0.0033, 0.6188], ["Ga", 0.6645, 0.3392, 0.6177], ["Ga", 0.8416, 0.669, 0.6188], ["Ga", 0.8336, 0.1662, 0.6161], ["N", 0.1656, 0.6659, 0.6046], ["N", 0.3379, 0.0057, 0.6046], ["N", 0.1643, 0.1645, 0.6018], ["N", 0.329, 0.4991, 0.6059], ["N", 0.4961, 0.8326, 0.6038], ["N", 0.4998, 0.3396, 0.6042], ["N", 0.6695, 0.6652, 0.6054], ["N", 0.8307, 0.9992, 0.6021], ["N", 0.6665, 0.1708, 0.6046], ["N", 0.8352, 0.5013, 0.6042], ["N", 0.0057, 0.832, 0.6033], ["N", 0.9975, 0.3321, 0.6025], ["Ga", 0.1664, 0.6662, 0.5614], ["Ga", 0.3339, 0.0008, 0.5612], ["Ga", 0.1668, 0.1667, 0.5599], ["Ga", 0.3331, 0.5002, 0.5617], ["Ga", 0.4988, 0.8331, 0.5608], ["Ga", 0.5002, 0.3346, 0.5612], ["Ga", 0.6671, 0.6656, 0.5615], ["Ga", 0.8328, 0.0001, 0.5598], ["Ga", 0.6663, 0.1672, 0.5611], ["Ga", 0.8341, 0.5003, 0.5612], ["Ga", 0.0008, 0.8323, 0.5605], ["Ga", 0.9998, 0.3336, 0.5603], ["N", 0.0, 0.5, 0.5467], ["N", 0.1667, 0.8333, 0.5467], ["N", 0.0, 0.0, 0.5467], ["N", 0.1667, 0.3333, 0.5467], ["N", 0.3333, 0.6667, 0.5467], ["N", 0.3333, 0.1667, 0.5467], ["N", 0.5, 0.5, 0.5467], ["N", 0.6667, 0.8333, 0.5467], ["N", 0.5, 0.0, 0.5467], ["N", 0.6667, 0.3333, 0.5467], ["N", 0.8333, 0.6667, 0.5467], ["N", 0.8333, 0.1667, 0.5467], ["Ga", 0.0, 0.5, 0.5036], ["Ga", 0.1667, 0.8333, 0.5036], ["Ga", 0.0, 0.0, 0.5036], ["Ga", 0.1667, 0.3333, 0.5036], ["Ga", 0.3333, 0.6667, 0.5036], ["Ga", 0.3333, 0.1667, 0.5036], ["Ga", 0.5, 0.5, 0.5036], ["Ga", 0.6667, 0.8333, 0.5036], ["Ga", 0.5, 0.0, 0.5036], ["Ga", 0.6667, 0.3333, 0.5036], ["Ga", 0.8333, 0.6667, 0.5036], ["Ga", 0.8333, 0.1667, 0.5036], ["N", 0.1667, 0.6667, 0.4895], ["N", 0.3333, 1.0, 0.4895], ["N", 0.1667, 0.1667, 0.4895], ["N", 0.3333, 0.5, 0.4895], ["N", 0.5, 0.8333, 0.4895], ["N", 0.5, 0.3333, 0.4895], ["N", 0.6667, 0.6667, 0.4895], ["N", 0.8333, 1.0, 0.4895], ["N", 0.6667, 0.1667, 0.4895], ["N", 0.8333, 0.5, 0.4895], ["N", 0.0, 0.8333, 0.4895], ["N", 1.0, 0.3333, 0.4895], ["Ga", 0.1667, 0.6667, 0.4464], ["Ga", 0.3333, 1.0, 0.4464], ["Ga", 0.1667, 0.1667, 0.4464], ["Ga", 0.3333, 0.5, 0.4464], ["Ga", 0.5, 0.8333, 0.4464], ["Ga", 0.5, 0.3333, 0.4464], ["Ga", 0.6667, 0.6667, 0.4464], ["Ga", 0.8333, 1.0, 0.4464], ["Ga", 0.6667, 0.1667, 0.4464], ["Ga", 0.8333, 0.5, 0.4464], ["Ga", 0.0, 0.8333, 0.4464], ["Ga", 1.0, 0.3333, 0.4464], ["N", 0.0, 0.5, 0.4323], ["N", 0.1667, 0.8333, 0.4323], ["N", 0.0, 0.0, 0.4323], ["N", 0.1667, 0.3333, 0.4323], ["N", 0.3333, 0.6667, 0.4323], ["N", 0.3333, 0.1667, 0.4323], ["N", 0.5, 0.5, 0.4323], ["N", 0.6667, 0.8333, 0.4323], ["N", 0.5, 0.0, 0.4323], ["N", 0.6667, 0.3333, 0.4323], ["N", 0.8333, 0.6667, 0.4323], ["N", 0.8333, 0.1667, 0.4323], ["Ga", 0.0, 0.5, 0.3892], ["Ga", 0.1667, 0.8333, 0.3892], ["Ga", 0.0, 0.0, 0.3892], ["Ga", 0.1667, 0.3333, 0.3892], ["Ga", 0.3333, 0.6667, 0.3892], ["Ga", 0.3333, 0.1667, 0.3892], ["Ga", 0.5, 0.5, 0.3892], ["Ga", 0.6667, 0.8333, 0.3892], ["Ga", 0.5, 0.0, 0.3892], ["Ga", 0.6667, 0.3333, 0.3892], ["Ga", 0.8333, 0.6667, 0.3892], ["Ga", 0.8333, 0.1667, 0.3892], ["N", 0.1667, 0.6667, 0.3751], ["N", 0.3333, 1.0, 0.3751], ["N", 0.1667, 0.1667, 0.3751], ["N", 0.3333, 0.5, 0.3751], ["N", 0.5, 0.8333, 0.3751], ["N", 0.5, 0.3333, 0.3751], ["N", 0.6667, 0.6667, 0.3751], ["N", 0.8333, 1.0, 0.3751], ["N", 0.6667, 0.1667, 0.3751], ["N", 0.8333, 0.5, 0.3751], ["N", 0.0, 0.8333, 0.3751], ["N", 1.0, 0.3333, 0.3751], ["H", 0.3333, 1.0, 0.3526], ["H", 0.1667, 0.1667, 0.3526], ["H", 0.3333, 0.5, 0.3526], ["H", 0.5, 0.8333, 0.3526], ["H", 0.6667, 0.6667, 0.3526], ["H", 0.6667, 0.1667, 0.3526], ["H", 0.8333, 0.5, 0.3526], ["H", 0.0, 0.8333, 0.3526], ["H", 1.0, 0.3333, 0.3526], ["Ga", 0.9971, 0.4973, 0.9971], ["Ga", 0.1702, 0.8378, 0.9994], ["Ga", 0.0041, 0.9999, 0.0015], ["Ga", 0.1678, 0.3401, 0.9994], ["Ga", 0.3416, 0.6707, 0.997], ["Ga", 0.3365, 0.1751, 0.0031], ["Ga", 0.5014, 0.4995, 0.001], ["Ga", 0.6706, 0.8323, 0.0007], ["Ga", 0.5045, 0.0053, 0.0003], ["Ga", 0.6683, 0.3368, 0.0021], ["Ga", 0.8343, 0.6645, 0.9981], ["Ga", 0.8396, 0.1683, 0.0015], ["N", 0.1697, 0.6676, 0.01], ["N", 0.3352, 0.0026, 0.0141], ["N", 0.1663, 0.1712, 0.014], ["N", 0.3359, 0.5055, 0.0143], ["N", 0.5021, 0.8368, 0.0133], ["N", 0.5026, 0.3358, 0.0167], ["N", 0.6703, 0.6659, 0.0148], ["N", 0.8373, 0.0009, 0.0151], ["N", 0.6715, 0.1687, 0.0139], ["N", 0.8376, 0.5027, 0.0144], ["N", 0.0026, 0.8318, 0.0139], ["N", 0.0015, 0.3374, 0.0144], ["Ga", 0.1671, 0.666, 0.0557], ["Ga", 0.3334, 0.9998, 0.0573], ["Ga", 0.1662, 0.1678, 0.0573], ["Ga", 0.3339, 0.5011, 0.0569], ["Ga", 0.4999, 0.833, 0.0567], ["Ga", 0.5007, 0.3344, 0.0585], ["Ga", 0.6676, 0.6662, 0.0572], ["Ga", 0.8335, 0.9998, 0.0576], ["Ga", 0.6673, 0.1669, 0.0573], ["Ga", 0.8347, 0.5012, 0.057], ["Ga", 0.9997, 0.8322, 0.057], ["Ga", 0.0006, 0.3346, 0.0571], ["N", 0.0, 0.5, 0.0713], ["N", 0.1667, 0.8333, 0.0713], ["N", 0.0, 0.0, 0.0713], ["N", 0.1667, 0.3333, 0.0713], ["N", 0.3333, 0.6667, 0.0713], ["N", 0.3333, 0.1667, 0.0713], ["N", 0.5, 0.5, 0.0713], ["N", 0.6667, 0.8333, 0.0713], ["N", 0.5, 0.0, 0.0713], ["N", 0.6667, 0.3333, 0.0713], ["N", 0.8333, 0.6667, 0.0713], ["N", 0.8333, 0.1667, 0.0713], ["Ga", 0.0, 0.5, 0.1144], ["Ga", 0.1667, 0.8333, 0.1144], ["Ga", 0.0, 0.0, 0.1144], ["Ga", 0.1667, 0.3333, 0.1144], ["Ga", 0.3333, 0.6667, 0.1144], ["Ga", 0.3333, 0.1667, 0.1144], ["Ga", 0.5, 0.5, 0.1144], ["Ga", 0.6667, 0.8333, 0.1144], ["Ga", 0.5, 0.0, 0.1144], ["Ga", 0.6667, 0.3333, 0.1144], ["Ga", 0.8333, 0.6667, 0.1144], ["Ga", 0.8333, 0.1667, 0.1144], ["N", 0.1667, 0.6667, 0.1285], ["N", 0.3333, 1.0, 0.1285], ["N", 0.1667, 0.1667, 0.1285], ["N", 0.3333, 0.5, 0.1285], ["N", 0.5, 0.8333, 0.1285], ["N", 0.5, 0.3333, 0.1285], ["N", 0.6667, 0.6667, 0.1285], ["N", 0.8333, 1.0, 0.1285], ["N", 0.6667, 0.1667, 0.1285], ["N", 0.8333, 0.5, 0.1285], ["N", 0.0, 0.8333, 0.1285], ["N", 1.0, 0.3333, 0.1285], ["Ga", 0.1667, 0.6667, 0.1716], ["Ga", 0.3333, 1.0, 0.1716], ["Ga", 0.1667, 0.1667, 0.1716], ["Ga", 0.3333, 0.5, 0.1716], ["Ga", 0.5, 0.8333, 0.1716], ["Ga", 0.5, 0.3333, 0.1716], ["Ga", 0.6667, 0.6667, 0.1716], ["Ga", 0.8333, 1.0, 0.1716], ["Ga", 0.6667, 0.1667, 0.1716], ["Ga", 0.8333, 0.5, 0.1716], ["Ga", 0.0, 0.8333, 0.1716], ["Ga", 1.0, 0.3333, 0.1716], ["N", 0.0, 0.5, 0.1857], ["N", 0.1667, 0.8333, 0.1857], ["N", 0.0, 0.0, 0.1857], ["N", 0.1667, 0.3333, 0.1857], ["N", 0.3333, 0.6667, 0.1857], ["N", 0.3333, 0.1667, 0.1857], ["N", 0.5, 0.5, 0.1857], ["N", 0.6667, 0.8333, 0.1857], ["N", 0.5, 0.0, 0.1857], ["N", 0.6667, 0.3333, 0.1857], ["N", 0.8333, 0.6667, 0.1857], ["N", 0.8333, 0.1667, 0.1857], ["Ga", 0.0, 0.5, 0.2288], ["Ga", 0.1667, 0.8333, 0.2288], ["Ga", 0.0, 0.0, 0.2288], ["Ga", 0.1667, 0.3333, 0.2288], ["Ga", 0.3333, 0.6667, 0.2288], ["Ga", 0.3333, 0.1667, 0.2288], ["Ga", 0.5, 0.5, 0.2288], ["Ga", 0.6667, 0.8333, 0.2288], ["Ga", 0.5, 0.0, 0.2288], ["Ga", 0.6667, 0.3333, 0.2288], ["Ga", 0.8333, 0.6667, 0.2288], ["Ga", 0.8333, 0.1667, 0.2288], ["N", 0.1667, 0.6667, 0.2429], ["N", 0.3333, 1.0, 0.2429], ["N", 0.1667, 0.1667, 0.2429], ["N", 0.3333, 0.5, 0.2429], ["N", 0.5, 0.8333, 0.2429], ["N", 0.5, 0.3333, 0.2429], ["N", 0.6667, 0.6667, 0.2429], ["N", 0.8333, 1.0, 0.2429], ["N", 0.6667, 0.1667, 0.2429], ["N", 0.8333, 0.5, 0.2429], ["N", 0.0, 0.8333, 0.2429], ["N", 1.0, 0.3333, 0.2429], ["H", 0.3333, 1.0, 0.2654], ["H", 0.1667, 0.1667, 0.2654], ["H", 0.3333, 0.5, 0.2654], ["H", 0.5, 0.8333, 0.2654], ["H", 0.6667, 0.6667, 0.2654], ["H", 0.6667, 0.1667, 0.2654], ["H", 0.8333, 0.5, 0.2654], ["H", 0.0, 0.8333, 0.2654], ["H", 1.0, 0.3333, 0.2654], ["O", 0.9885, 0.9737, 0.96], ["O", 0.1493, 0.6161, 0.7618], ["O", 0.0532, 0.7188, 0.8146], ["O", 0.2134, 0.459, 0.7031], ["Al", 0.5933, 0.1144, 0.9257], ["O", 0.4624, 0.617, 0.7195], ["Al", 0.1231, 0.221, 0.7615], ["N", 0.8409, 0.6607, 0.9553], ["O", 0.3542, 0.1877, 0.9625], ["O", 0.4201, 0.7208, 0.764], ["Al", 0.4588, 0.3317, 0.7428], ["O", 0.6254, 0.505, 0.7434], ["N", 0.7141, 0.9188, 0.7497], ["O", 0.4843, 0.5239, 0.6621], ["Al", 0.266, 0.0122, 0.8281], ["Al", 0.5369, 0.6906, 0.682], ["Al", 0.745, 0.5589, 0.7731], ["O", 0.1106, 0.2256, 0.8014], ["Al", 0.6559, 0.5834, 0.8302], ["O", 0.5167, 0.9936, 0.6597], ["O", 0.3958, 0.1797, 0.8453], ["O", 0.8713, 0.1576, 0.9609], ["Al", 0.8454, 0.9079, 0.7682], ["O", 0.8849, 0.5739, 0.8997], ["N", 0.4932, 0.4891, 0.9596], ["Al", 0.1572, 0.5501, 0.6809], ["O", 0.2959, 0.1074, 0.7353], ["Al", 0.5439, 0.8014, 0.9353], ["O", 0.6012, 0.9591, 0.9139], ["O", 0.6741, 0.3634, 0.6591], ["O", 0.469, 0.3468, 0.7041], ["N", 0.7668, 0.2784, 0.9194], ["Al", 0.9986, 0.8291, 0.9433], ["O", 0.0216, 0.036, 0.7558], ["O", 0.3023, 0.3375, 0.7498], ["O", 0.8739, 0.0152, 0.91], ["O", 0.2065, 0.9439, 0.8641], ["Al", 0.4376, 0.6913, 0.8022], ["O", 0.8453, 0.471, 0.7708], ["O", 0.1122, 0.6603, 0.7036], ["O", 0.0341, 0.3176, 0.9049], ["Al", 0.8065, 0.4714, 0.9366], ["Al", 0.1788, 0.3264, 0.8886], ["O", 0.75, 0.1257, 0.8643], ["O", 0.6528, 0.8342, 0.6561], ["Al", 0.7793, 0.2759, 0.88], ["O", 0.2013, 0.4216, 0.8537], ["O", 0.8475, 0.9625, 0.8057], ["O", 0.951, 0.4587, 0.957], ["O", 0.0748, 0.3473, 0.7529], ["Al", 0.0212, 0.0256, 0.8915], ["Hf", 0.8105, 0.3286, 0.6802], ["Al", 0.7326, 0.9874, 0.8854], ["O", 0.3326, 0.8949, 0.718], ["O", 0.3419, 0.9659, 0.8008], ["O", 0.488, 0.0194, 0.9592], ["O", 0.8171, 0.6491, 0.8518], ["Al", 0.6857, 0.3006, 0.779], ["Al", 0.9857, 0.1232, 0.6747], ["O", 0.8293, 0.1549, 0.6576], ["O", 0.1198, 0.2833, 0.6566], ["O", 0.2845, 0.6734, 0.8217], ["O", 0.8063, 0.4608, 0.7087], ["Al", 0.7108, 0.0794, 0.7438], ["Al", 0.1724, 0.3965, 0.8152], ["Al", 0.4823, 0.5877, 0.8857], ["Al", 0.6632, 0.6382, 0.9436], ["Al", 0.0142, 0.0664, 0.8209], ["O", 0.1185, 0.6343, 0.8699], ["O", 0.3814, 0.676, 0.9542], ["Al", 0.5733, 0.2946, 0.8321], ["O", 0.2028, 0.8389, 0.6597], ["O", 0.0095, 0.8576, 0.7024], ["O", 0.8547, 0.749, 0.7768], ["O", 0.8381, 0.9909, 0.6946], ["O", 0.0066, 0.083, 0.8574], ["Al", 0.4166, 0.0548, 0.7421], ["O", 0.7986, 0.2306, 0.7663], ["O", 0.5314, 0.8489, 0.7], ["N", 0.6376, 0.4431, 0.8051], ["O", 0.3199, 0.5013, 0.7932], ["O", 0.1755, 0.8805, 0.9568], ["Al", 0.3395, 0.0347, 0.9466], ["Al", 0.2534, 0.6113, 0.8588], ["Al", 0.1165, 0.0031, 0.7263], ["O", 0.1069, 0.9805, 0.8106], ["O", 0.9761, 0.9805, 0.6539], ["O", 0.1719, 0.3822, 0.9603], ["Al", 0.7173, 0.5128, 0.8813], ["O", 0.5617, 0.5126, 0.8639], ["Al", 0.374, 0.8589, 0.6802], ["N", 0.6883, 0.8325, 0.9599], ["O", 0.8798, 0.6929, 0.6601], ["O", 0.7129, 0.8558, 0.8627], ["O", 0.0397, 0.4406, 0.8057], ["Al", 0.9428, 0.3116, 0.9366], ["O", 0.6555, 0.3493, 0.9623], ["O", 0.7129, 0.1413, 0.7071], ["O", 0.6922, 0.3549, 0.8627], ["O", 0.1162, 0.8503, 0.754], ["O", 0.6397, 0.4689, 0.9175], ["O", 0.2002, 0.1711, 0.8949], ["N", 0.9949, 0.4732, 0.6605], ["Al", 0.1321, 0.6273, 0.802], ["Hf", 0.6622, 0.5034, 0.6959], ["Al", 0.6842, 0.9967, 0.6797], ["O", 0.538, 0.2366, 0.7549], ["Al", 0.9587, 0.3949, 0.7694], ["O", 0.5903, 0.6909, 0.9142], ["Al", 0.3226, 0.1149, 0.8825], ["O", 0.3363, 0.4532, 0.9068], ["O", 0.612, 0.1845, 0.8101], ["O", 0.1194, 0.1504, 0.7035], ["Al", 0.8594, 0.847, 0.6809], ["Al", 0.5491, 0.7899, 0.7364], ["O", 0.549, 0.8838, 0.8127], ["O", 0.3257, 0.6814, 0.6631], ["Hf", 0.0153, 0.7302, 0.8697], ["O", 0.5354, 0.0121, 0.7589], ["Al", 0.0422, 0.7431, 0.6797], ["Al", 0.8456, 0.9934, 0.9481], ["Hf", 0.2882, 0.3163, 0.6842], ["Al", 0.5063, 0.3352, 0.9431], ["N", 0.4388, 0.1357, 0.9132], ["Al", 0.3372, 0.4944, 0.9451], ["O", 0.7027, 0.702, 0.6959], ["O", 0.5988, 0.6897, 0.8133], ["Al", 0.1803, 0.7545, 0.7366], ["O", 0.4149, 0.6869, 0.8733], ["O", 0.3253, 0.2117, 0.6557], ["Al", 0.6894, 0.8695, 0.8263], ["Hf", 0.2887, 0.5195, 0.7466], ["Al", 0.037, 0.8256, 0.7885], ["Al", 0.5137, 0.0067, 0.7982], ["O", 0.0137, 0.8663, 0.9044]]}, "structure_after_r2scan": {"lattice_angstrom": [[9.567, 5.524, 0.0], [-9.567, 5.524, 0.0], [0.0, 0.0, 45.398]], "sites_fractional": [["Ga", 0.9955, 0.4928, 0.6194], ["Ga", 0.1728, 0.8365, 0.6187], ["Ga", 0.9973, 0.995, 0.6144], ["Ga", 0.1548, 0.3223, 0.6166], ["Ga", 0.3282, 0.6666, 0.6198], ["Ga", 0.3292, 0.1689, 0.6173], ["Ga", 0.4947, 0.5001, 0.6208], ["Ga", 0.6633, 0.8311, 0.6164], ["Ga", 0.501, 0.0009, 0.6193], ["Ga", 0.662, 0.3368, 0.6178], ["Ga", 0.8403, 0.6676, 0.6186], ["Ga", 0.8317, 0.1639, 0.6162], ["N", 0.1633, 0.6644, 0.6048], ["N", 0.3365, 0.0038, 0.6047], ["N", 0.1621, 0.1626, 0.6017], ["N", 0.3267, 0.4975, 0.606], ["N", 0.494, 0.8304, 0.6041], ["N", 0.4978, 0.338, 0.6041], ["N", 0.6672, 0.663, 0.6055], ["N", 0.8282, 0.9966, 0.6022], ["N", 0.6644, 0.1685, 0.6047], ["N", 0.8325, 0.4993, 0.6041], ["N", 0.0049, 0.831, 0.6031], ["N", 0.9951, 0.3297, 0.6023], ["Ga", 0.1661, 0.6661, 0.5616], ["Ga", 0.3338, 0.0005, 0.5614], ["Ga", 0.1664, 0.1665, 0.5598], ["Ga", 0.3327, 0.5001, 0.5619], ["Ga", 0.4985, 0.8328, 0.5611], ["Ga", 0.5, 0.3347, 0.5612], ["Ga", 0.6668, 0.6654, 0.5617], ["Ga", 0.8325, 0.9999, 0.56], ["Ga", 0.666, 0.1669, 0.5612], ["Ga", 0.8338, 0.5001, 0.5613], ["Ga", 0.001, 0.8324, 0.5605], ["Ga", 0.9995, 0.3333, 0.5603], ["N", 0.0, 0.5, 0.5467], ["N", 0.1667, 0.8333, 0.5467], ["N", 0.0, 0.0, 0.5467], ["N", 0.1667, 0.3333, 0.5467], ["N", 0.3333, 0.6667, 0.5467], ["N", 0.3333, 0.1667, 0.5467], ["N", 0.5, 0.5, 0.5467], ["N", 0.6667, 0.8333, 0.5467], ["N", 0.5, 0.0, 0.5467], ["N", 0.6667, 0.3333, 0.5467], ["N", 0.8333, 0.6667, 0.5467], ["N", 0.8333, 0.1667, 0.5467], ["Ga", 0.0, 0.5, 0.5036], ["Ga", 0.1667, 0.8333, 0.5036], ["Ga", 0.0, 0.0, 0.5036], ["Ga", 0.1667, 0.3333, 0.5036], ["Ga", 0.3333, 0.6667, 0.5036], ["Ga", 0.3333, 0.1667, 0.5036], ["Ga", 0.5, 0.5, 0.5036], ["Ga", 0.6667, 0.8333, 0.5036], ["Ga", 0.5, 0.0, 0.5036], ["Ga", 0.6667, 0.3333, 0.5036], ["Ga", 0.8333, 0.6667, 0.5036], ["Ga", 0.8333, 0.1667, 0.5036], ["N", 0.1667, 0.6667, 0.4895], ["N", 0.3333, 1.0, 0.4895], ["N", 0.1667, 0.1667, 0.4895], ["N", 0.3333, 0.5, 0.4895], ["N", 0.5, 0.8333, 0.4895], ["N", 0.5, 0.3333, 0.4895], ["N", 0.6667, 0.6667, 0.4895], ["N", 0.8333, 1.0, 0.4895], ["N", 0.6667, 0.1667, 0.4895], ["N", 0.8333, 0.5, 0.4895], ["N", 0.0, 0.8333, 0.4895], ["N", 1.0, 0.3333, 0.4895], ["Ga", 0.1667, 0.6667, 0.4464], ["Ga", 0.3333, 1.0, 0.4464], ["Ga", 0.1667, 0.1667, 0.4464], ["Ga", 0.3333, 0.5, 0.4464], ["Ga", 0.5, 0.8333, 0.4464], ["Ga", 0.5, 0.3333, 0.4464], ["Ga", 0.6667, 0.6667, 0.4464], ["Ga", 0.8333, 1.0, 0.4464], ["Ga", 0.6667, 0.1667, 0.4464], ["Ga", 0.8333, 0.5, 0.4464], ["Ga", 0.0, 0.8333, 0.4464], ["Ga", 1.0, 0.3333, 0.4464], ["N", 0.0, 0.5, 0.4323], ["N", 0.1667, 0.8333, 0.4323], ["N", 0.0, 0.0, 0.4323], ["N", 0.1667, 0.3333, 0.4323], ["N", 0.3333, 0.6667, 0.4323], ["N", 0.3333, 0.1667, 0.4323], ["N", 0.5, 0.5, 0.4323], ["N", 0.6667, 0.8333, 0.4323], ["N", 0.5, 0.0, 0.4323], ["N", 0.6667, 0.3333, 0.4323], ["N", 0.8333, 0.6667, 0.4323], ["N", 0.8333, 0.1667, 0.4323], ["Ga", 0.0, 0.5, 0.3892], ["Ga", 0.1667, 0.8333, 0.3892], ["Ga", 0.0, 0.0, 0.3892], ["Ga", 0.1667, 0.3333, 0.3892], ["Ga", 0.3333, 0.6667, 0.3892], ["Ga", 0.3333, 0.1667, 0.3892], ["Ga", 0.5, 0.5, 0.3892], ["Ga", 0.6667, 0.8333, 0.3892], ["Ga", 0.5, 0.0, 0.3892], ["Ga", 0.6667, 0.3333, 0.3892], ["Ga", 0.8333, 0.6667, 0.3892], ["Ga", 0.8333, 0.1667, 0.3892], ["N", 0.1667, 0.6667, 0.3751], ["N", 0.3333, 1.0, 0.3751], ["N", 0.1667, 0.1667, 0.3751], ["N", 0.3333, 0.5, 0.3751], ["N", 0.5, 0.8333, 0.3751], ["N", 0.5, 0.3333, 0.3751], ["N", 0.6667, 0.6667, 0.3751], ["N", 0.8333, 1.0, 0.3751], ["N", 0.6667, 0.1667, 0.3751], ["N", 0.8333, 0.5, 0.3751], ["N", 0.0, 0.8333, 0.3751], ["N", 1.0, 0.3333, 0.3751], ["H", 0.3333, 1.0, 0.3526], ["H", 0.1667, 0.1667, 0.3526], ["H", 0.3333, 0.5, 0.3526], ["H", 0.5, 0.8333, 0.3526], ["H", 0.6667, 0.6667, 0.3526], ["H", 0.6667, 0.1667, 0.3526], ["H", 0.8333, 0.5, 0.3526], ["H", 0.0, 0.8333, 0.3526], ["H", 1.0, 0.3333, 0.3526], ["Ga", 0.9956, 0.4944, 0.9965], ["Ga", 0.1698, 0.8371, 0.9993], ["Ga", 0.0035, 0.9988, 0.0013], ["Ga", 0.1686, 0.3398, 1.0], ["Ga", 0.3408, 0.6699, 0.9972], ["Ga", 0.3368, 0.1739, 0.0023], ["Ga", 0.5009, 0.5001, 0.002], ["Ga", 0.67, 0.8318, 0.0009], ["Ga", 0.5038, 0.0048, 0.9999], ["Ga", 0.6688, 0.3364, 0.0024], ["Ga", 0.8343, 0.6636, 0.9981], ["Ga", 0.8393, 0.1671, 0.0014], ["N", 0.1684, 0.6661, 0.0098], ["N", 0.335, 0.0022, 0.0139], ["N", 0.1671, 0.1699, 0.0137], ["N", 0.3358, 0.5061, 0.015], ["N", 0.5016, 0.8366, 0.0133], ["N", 0.5019, 0.3345, 0.0165], ["N", 0.671, 0.6661, 0.0151], ["N", 0.8375, 0.0003, 0.0151], ["N", 0.6712, 0.1678, 0.0138], ["N", 0.8383, 0.5022, 0.0143], ["N", 0.0025, 0.8314, 0.014], ["N", 0.001, 0.3362, 0.0143], ["Ga", 0.1667, 0.6656, 0.0555], ["Ga", 0.3334, 1.0, 0.0572], ["Ga", 0.1664, 0.1675, 0.0572], ["Ga", 0.3337, 0.5013, 0.0573], ["Ga", 0.4997, 0.8331, 0.0567], ["Ga", 0.5004, 0.334, 0.0584], ["Ga", 0.6678, 0.6664, 0.0573], ["Ga", 0.8337, 0.9999, 0.0576], ["Ga", 0.6672, 0.1666, 0.0572], ["Ga", 0.8349, 0.5013, 0.0569], ["Ga", 0.9996, 0.8321, 0.057], ["Ga", 0.0003, 0.3345, 0.057], ["N", 0.0, 0.5, 0.0713], ["N", 0.1667, 0.8333, 0.0713], ["N", 0.0, 0.0, 0.0713], ["N", 0.1667, 0.3333, 0.0713], ["N", 0.3333, 0.6667, 0.0713], ["N", 0.3333, 0.1667, 0.0713], ["N", 0.5, 0.5, 0.0713], ["N", 0.6667, 0.8333, 0.0713], ["N", 0.5, 0.0, 0.0713], ["N", 0.6667, 0.3333, 0.0713], ["N", 0.8333, 0.6667, 0.0713], ["N", 0.8333, 0.1667, 0.0713], ["Ga", 0.0, 0.5, 0.1144], ["Ga", 0.1667, 0.8333, 0.1144], ["Ga", 0.0, 0.0, 0.1144], ["Ga", 0.1667, 0.3333, 0.1144], ["Ga", 0.3333, 0.6667, 0.1144], ["Ga", 0.3333, 0.1667, 0.1144], ["Ga", 0.5, 0.5, 0.1144], ["Ga", 0.6667, 0.8333, 0.1144], ["Ga", 0.5, 0.0, 0.1144], ["Ga", 0.6667, 0.3333, 0.1144], ["Ga", 0.8333, 0.6667, 0.1144], ["Ga", 0.8333, 0.1667, 0.1144], ["N", 0.1667, 0.6667, 0.1285], ["N", 0.3333, 1.0, 0.1285], ["N", 0.1667, 0.1667, 0.1285], ["N", 0.3333, 0.5, 0.1285], ["N", 0.5, 0.8333, 0.1285], ["N", 0.5, 0.3333, 0.1285], ["N", 0.6667, 0.6667, 0.1285], ["N", 0.8333, 1.0, 0.1285], ["N", 0.6667, 0.1667, 0.1285], ["N", 0.8333, 0.5, 0.1285], ["N", 0.0, 0.8333, 0.1285], ["N", 1.0, 0.3333, 0.1285], ["Ga", 0.1667, 0.6667, 0.1716], ["Ga", 0.3333, 1.0, 0.1716], ["Ga", 0.1667, 0.1667, 0.1716], ["Ga", 0.3333, 0.5, 0.1716], ["Ga", 0.5, 0.8333, 0.1716], ["Ga", 0.5, 0.3333, 0.1716], ["Ga", 0.6667, 0.6667, 0.1716], ["Ga", 0.8333, 1.0, 0.1716], ["Ga", 0.6667, 0.1667, 0.1716], ["Ga", 0.8333, 0.5, 0.1716], ["Ga", 0.0, 0.8333, 0.1716], ["Ga", 1.0, 0.3333, 0.1716], ["N", 0.0, 0.5, 0.1857], ["N", 0.1667, 0.8333, 0.1857], ["N", 0.0, 0.0, 0.1857], ["N", 0.1667, 0.3333, 0.1857], ["N", 0.3333, 0.6667, 0.1857], ["N", 0.3333, 0.1667, 0.1857], ["N", 0.5, 0.5, 0.1857], ["N", 0.6667, 0.8333, 0.1857], ["N", 0.5, 0.0, 0.1857], ["N", 0.6667, 0.3333, 0.1857], ["N", 0.8333, 0.6667, 0.1857], ["N", 0.8333, 0.1667, 0.1857], ["Ga", 0.0, 0.5, 0.2288], ["Ga", 0.1667, 0.8333, 0.2288], ["Ga", 0.0, 0.0, 0.2288], ["Ga", 0.1667, 0.3333, 0.2288], ["Ga", 0.3333, 0.6667, 0.2288], ["Ga", 0.3333, 0.1667, 0.2288], ["Ga", 0.5, 0.5, 0.2288], ["Ga", 0.6667, 0.8333, 0.2288], ["Ga", 0.5, 0.0, 0.2288], ["Ga", 0.6667, 0.3333, 0.2288], ["Ga", 0.8333, 0.6667, 0.2288], ["Ga", 0.8333, 0.1667, 0.2288], ["N", 0.1667, 0.6667, 0.2429], ["N", 0.3333, 1.0, 0.2429], ["N", 0.1667, 0.1667, 0.2429], ["N", 0.3333, 0.5, 0.2429], ["N", 0.5, 0.8333, 0.2429], ["N", 0.5, 0.3333, 0.2429], ["N", 0.6667, 0.6667, 0.2429], ["N", 0.8333, 1.0, 0.2429], ["N", 0.6667, 0.1667, 0.2429], ["N", 0.8333, 0.5, 0.2429], ["N", 0.0, 0.8333, 0.2429], ["N", 1.0, 0.3333, 0.2429], ["H", 0.3333, 1.0, 0.2654], ["H", 0.1667, 0.1667, 0.2654], ["H", 0.3333, 0.5, 0.2654], ["H", 0.5, 0.8333, 0.2654], ["H", 0.6667, 0.6667, 0.2654], ["H", 0.6667, 0.1667, 0.2654], ["H", 0.8333, 0.5, 0.2654], ["H", 0.0, 0.8333, 0.2654], ["H", 1.0, 0.3333, 0.2654], ["O", 0.9858, 0.9704, 0.9599], ["O", 0.1323, 0.6007, 0.7621], ["O", 0.0425, 0.7087, 0.8148], ["O", 0.204, 0.4545, 0.7034], ["Al", 0.5834, 0.103, 0.9241], ["O", 0.456, 0.6102, 0.7202], ["Al", 0.1087, 0.2105, 0.7621], ["N", 0.8388, 0.6589, 0.9552], ["O", 0.3581, 0.1873, 0.9613], ["O", 0.4047, 0.7093, 0.7646], ["Al", 0.4311, 0.2976, 0.7428], ["O", 0.6082, 0.4842, 0.7439], ["N", 0.7029, 0.9086, 0.7491], ["O", 0.4735, 0.5163, 0.6626], ["Al", 0.2559, 0.0016, 0.8246], ["Al", 0.533, 0.6838, 0.6829], ["Al", 0.7282, 0.5441, 0.7733], ["O", 0.0954, 0.2126, 0.8021], ["Al", 0.6428, 0.5721, 0.8302], ["O", 0.5127, 0.9876, 0.6601], ["O", 0.3842, 0.1653, 0.8431], ["O", 0.8667, 0.1531, 0.9607], ["Al", 0.8319, 0.8957, 0.7675], ["O", 0.8738, 0.5655, 0.8994], ["N", 0.4943, 0.4936, 0.9608], ["Al", 0.1481, 0.5445, 0.6807], ["O", 0.2839, 0.0976, 0.738], ["Al", 0.5407, 0.7986, 0.9352], ["O", 0.6015, 0.9539, 0.9137], ["O", 0.6654, 0.3537, 0.6591], ["O", 0.4522, 0.3284, 0.7046], ["N", 0.7567, 0.2705, 0.9188], ["Al", 0.9973, 0.8261, 0.9432], ["O", 0.0079, 0.0266, 0.7554], ["O", 0.2883, 0.3258, 0.7509], ["O", 0.8694, 0.0051, 0.9097], ["O", 0.196, 0.9295, 0.8606], ["Al", 0.4222, 0.6785, 0.8026], ["O", 0.8328, 0.4607, 0.7714], ["O", 0.0996, 0.6521, 0.7032], ["O", 0.0321, 0.3074, 0.9064], ["Al", 0.8005, 0.4671, 0.936], ["Al", 0.1778, 0.3225, 0.8896], ["O", 0.7514, 0.1225, 0.8642], ["O", 0.6484, 0.8263, 0.6567], ["Al", 0.7664, 0.2678, 0.8794], ["O", 0.1927, 0.4129, 0.8544], ["O", 0.8325, 0.9472, 0.8052], ["O", 0.945, 0.4521, 0.9564], ["O", 0.0625, 0.3367, 0.753], ["Al", 0.0164, 0.0165, 0.8912], ["Hf", 0.8022, 0.3212, 0.6804], ["Al", 0.731, 0.9815, 0.8847], ["O", 0.3205, 0.8808, 0.7204], ["O", 0.3403, 0.9728, 0.7947], ["O", 0.4854, 0.0169, 0.959], ["O", 0.8057, 0.6399, 0.8515], ["Al", 0.6757, 0.2898, 0.7794], ["Al", 0.9789, 0.1171, 0.6748], ["O", 0.8236, 0.147, 0.6575], ["O", 0.1127, 0.2772, 0.6562], ["O", 0.2719, 0.666, 0.8224], ["O", 0.7948, 0.4476, 0.7095], ["Al", 0.7026, 0.0713, 0.7435], ["Al", 0.158, 0.383, 0.816], ["Al", 0.4769, 0.5863, 0.8859], ["Al", 0.6631, 0.6431, 0.9446], ["Al", 0.0002, 0.0495, 0.82], ["O", 0.1041, 0.6216, 0.8701], ["O", 0.3798, 0.6754, 0.9546], ["Al", 0.5627, 0.2837, 0.8316], ["O", 0.2018, 0.8395, 0.6602], ["O", 0.0044, 0.8545, 0.7025], ["O", 0.8389, 0.7347, 0.7764], ["O", 0.8326, 0.9828, 0.6946], ["O", 0.9859, 0.0492, 0.8565], ["Al", 0.388, 0.0283, 0.7502], ["O", 0.7887, 0.2215, 0.7663], ["O", 0.5229, 0.8413, 0.7001], ["N", 0.6257, 0.4322, 0.8056], ["O", 0.3046, 0.4899, 0.7941], ["O", 0.1733, 0.8787, 0.9572], ["Al", 0.3364, 0.0299, 0.9451], ["Al", 0.2415, 0.6022, 0.8594], ["Al", 0.107, 0.9998, 0.7261], ["O", 0.0957, 0.9685, 0.8082], ["O", 0.9705, 0.9761, 0.6537], ["O", 0.177, 0.3814, 0.9613], ["Al", 0.706, 0.5047, 0.8813], ["O", 0.5514, 0.5068, 0.8644], ["Al", 0.3696, 0.8557, 0.6815], ["N", 0.6861, 0.8298, 0.96], ["O", 0.883, 0.6964, 0.6592], ["O", 0.6934, 0.8419, 0.8628], ["O", 0.0266, 0.4285, 0.8064], ["Al", 0.9292, 0.3027, 0.9356], ["O", 0.6554, 0.3515, 0.9628], ["O", 0.7099, 0.1344, 0.7069], ["O", 0.6775, 0.3448, 0.8629], ["O", 0.1036, 0.8367, 0.7544], ["O", 0.6306, 0.46, 0.9176], ["O", 0.1945, 0.1631, 0.8925], ["N", 0.9861, 0.4644, 0.6601], ["Al", 0.1186, 0.614, 0.8023], ["Hf", 0.647, 0.4883, 0.6988], ["Al", 0.6788, 0.9898, 0.68], ["O", 0.5208, 0.2189, 0.7578], ["Al", 0.9482, 0.3866, 0.7694], ["O", 0.5856, 0.6863, 0.9147], ["Al", 0.3115, 0.0971, 0.8802], ["O", 0.3348, 0.4481, 0.9076], ["O", 0.6081, 0.175, 0.811], ["O", 0.1149, 0.1459, 0.7033], ["Al", 0.8531, 0.8393, 0.6805], ["Al", 0.5339, 0.784, 0.7372], ["O", 0.5338, 0.8716, 0.8139], ["O", 0.3162, 0.6765, 0.6632], ["Hf", 0.0054, 0.7209, 0.8685], ["O", 0.5298, 0.9997, 0.7591], ["Al", 0.0403, 0.7445, 0.6796], ["Al", 0.8431, 0.9904, 0.9478], ["Hf", 0.2822, 0.3138, 0.6832], ["Al", 0.5079, 0.3439, 0.9452], ["N", 0.4237, 0.1044, 0.9101], ["Al", 0.3372, 0.4947, 0.9455], ["O", 0.6977, 0.6898, 0.6955], ["O", 0.5832, 0.6768, 0.8135], ["Al", 0.1642, 0.7393, 0.7367], ["O", 0.3998, 0.6792, 0.8753], ["O", 0.3194, 0.2082, 0.6551], ["Al", 0.6759, 0.8562, 0.8262], ["Hf", 0.2786, 0.5077, 0.7469], ["Al", 0.0188, 0.8083, 0.7879], ["Al", 0.5126, 0.0002, 0.798], ["O", 0.0151, 0.8613, 0.9043]]}, "definitions": "The barrier for holes is the channel's valence edge less the insulator's, and that for electrons is the insulator's conduction edge less the channel's. By our own rule, the glass's valence edge passes over one filled level for every 20 anions, which in oxides usually puts it 0.2 to 0.7 eV under the highest, and with nitrogen can put it further. Its conduction edge passes over up to as many empty levels that are spread over fewer than ten atoms.", "run_times": ["r²SCAN and HSE06 on the channel's crystal (4 atoms): 11 s on 16 vCPUs (Intel Xeon).", "melt, quench and vibrations of the glass with PET-MAD, 6 runs (124 atoms): 1,663 to 3,257 s each on 4 vCPUs (AMD EPYC, Intel Xeon).", "r²SCAN relaxation of the glass in the DFT code, 6 runs (124 atoms): 115 to 425 s each on 16 vCPUs (AMD EPYC, Intel Xeon).", "levels of the glass in the DFT code, once with HSE06 and twice with dielectric-dependent PBE0, 6 runs (124 atoms): 215 to 1,347 s each on 16 vCPUs (AMD EPYC, Intel Xeon).", "melt and quench of the insulator on the channel with PET-MAD, 10 runs (303 atoms): 1,576 to 2,410 s each on 16 vCPUs (AMD EPYC).", "r²SCAN relaxation of the stack in the DFT code, 10 runs (393 atoms): 357 to 1,080 s each on 16 vCPUs (AMD EPYC, Intel Xeon)."]}